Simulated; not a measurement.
{"formula": "TiTa2AlC2", "space_group": "P6_3/mmc", "property": "surface energy and work function", "of": {"face": "(0 0 0 1)", "terminations": ["Al, with Ta at 2.23 Å beneath it as cut", "Ta, with C at 1.20 Å beneath it as cut"]}, "method": {"name": "r²SCAN on a slab", "program": "dft", "known_error": "In our r²SCAN tests, work functions were 0.2 eV too low on average and up to 0.7 (37 faces of 16 crystals), and five elements' mean surface energies within 21% of measurement; compounds' are untested."}, "notes": ["The surface stress is rough: in our test on one face of a metal, it went from 0.8 to 1.9 N/m with the mesh and the thickness.", "The cut breaks 36.5 Ta–Al (2.85 Å) bonds per nm², for the two new faces together.", "The slab's two sides differ, so its energy and stress are their means, and any pair of numbers is in the order of the terminations.", "The slab is bare and stoichiometric. A learned potential (PET-OMat) chose its cut and starting positions, from which r²SCAN relaxed it, with its middle held. A reconstruction may have been missed, and no other thickness was tried.", "The values leave out spin–orbit coupling."], "structure": {"cell": {"a": 3.082, "c": 18.835}, "sites": [["Ti", "2a", 0, 0, 0], ["Ta", "4f", "1/3", "2/3", 0.1317], ["Al", "2b", 0, 0, 0.25], ["C", "4f", "1/3", "2/3", 0.5677]], "relaxed_in": "r²SCAN", "starting_structure": "a calculated one from the Open Quantum Materials Database", "slab": {"atoms": 12, "thickness_A": 18.8, "surface_cell": {"a": 3.08, "b": 3.08, "gamma": 120.0}}}, "values": {"mean_surface_energy_J_per_m2": 2.62, "work_function_eV": [4.16, 5.01], "mean_tensile_surface_stress_averaged_over_directions_N_per_m": 1.2, "outer_atoms_move_out_from_slab_middle_A": [{"Al": -0.01}, {"Ta": -0.06}]}, "ground_state": {"method": "r²SCAN", "program": "dft", "energy_above_hull_meV_per_atom": 0, "magnetic_order": "none"}, "run_times": {"this_property": ["The learned potential PET-OMat, first guess at the structure, which DFT may not use (12 atoms): 10 s on 4 vCPUs (AMD EPYC).", "The learned potential PET-OMat, screening and relaxations of candidate slabs, 4 runs: from 19 s (at most 112 atoms, 1 face) to 4.4 min (at most 112 atoms, 13 faces) on 16 vCPUs, summing to 6.8 min.", "r²SCAN relaxation in a fixed cell, 2 runs (cell with vacuum): 17 s (12 atoms, 144 k-points, 5 steps) and 2.0 min (48 atoms, 24 k-points, 6 steps) on 4 vCPUs.", "r²SCAN relaxation in a fixed cell (48 atoms, 24 k-points, cell with vacuum, 5 steps): 57 s on 16 vCPUs (AMD EPYC).", "r²SCAN single point, 5 runs: from 25 s (12 atoms, 1,296 k-points) to 4.5 min (48 atoms, 54 k-points, cell with vacuum) on 4 vCPUs, summing to 9.1 min.", "r²SCAN single point (48 atoms, 54 k-points, cell with vacuum): 55 s on 16 vCPUs (AMD EPYC).", "Together these used 3.1 vCPU-hours.", "These runs were for 3 cuts of its faces together."]}}